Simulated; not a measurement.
{"material": "amorphous Al₅₉Si₃₃La₈ oxide", "family": "silicate glasses and oxynitrides", "design": {"base": "Al", "second": "La", "second_percent": 8, "third": "Si", "third_percent": 33, "fourth": null, "fourth_percent": 0, "nitrogen": 0}, "nominal_atomic_percent": {"Al": 22.14, "La": 3.0, "O": 62.48, "Si": 12.38}, "method": "One cell of this glass, which learned potentials quenched from the melt and DFT then relaxed. One cell's values scatter about the glass's. Springs kept the hot anions from pairing. So fast a quench leaves more disorder than a real glass has, and the composition may really crystallise or unmix. VASP then calculated the cells in r²SCAN+rVV10 at one k-point, without spin. A cell counts as relaxed if no force is over 0.15 eV/Å. A learned potential proposes how the ions follow a strain or a field, and directions in which it slides are pinned. That can leave one cell's modulus a fifth too high. The moduli are Voigt's averages, an upper bound. Neighbours are counted within 1.32 times the cation's usual distance to its three nearest anions, and their means are over the cations. The mean bond length averages each kind of bond's median. The formation energy is from the elements' crystals and molecules, whose runs had their own cutoff and k-meshes, with no correction. The electrons' responses are plain r²SCAN's. The spectrum is of independent electrons on a finer mesh, with the empty bands raised by HSE06's shift. Tauc's line is fitted where α is 30,000 to 200,000 per cm, and no gap is given where it ends well below the cells' lowest transitions. The index is at 633 nm, from ε∞ in a finite field, with that spectrum's dispersion.", "check_against_measurements": {"summary": "Against measurements on dense films and bulk glasses of oxides and oxynitrides, this method's mean error, and its root-mean-square error in a change, were: density 1% low and 5% (45 cases); Young's modulus 18% low and 21% (29 cases); index 1% high and 3% (34 cases); dielectric constant κ 3% low and 37% (76 cases); Tauc gap 13% low and 23% (31 cases, and 1 with no value). Over amorphous materials of all sorts, they were 1% high and 2% for 50 bond lengths, and 1% high and 13% for 53 coordination numbers. No formation energy or thermal conductivity was compared.", "properties": {"density": {"bar": "met", "least_change_taken_as_resolved": "12%"}, "Young's modulus": {"bar": "missed, with an error in a change of 21% (23% among films), against a bar of 11% and 64% for predicting no change", "least_change_taken_as_resolved": "26%"}, "refractive index": {"bar": "missed, with an error in a change of 4.1% among films, against a bar of 3.5% and 19% for predicting no change", "least_change_taken_as_resolved": "7%"}, "dielectric constant κ": {"bar": "missed, with an error in a change of 37% (45% among films), against a bar of 15% and 90% for predicting no change", "least_change_taken_as_resolved": "45%"}, "Tauc gap": {"bar": "missed, with an error in a change of 23%, against a bar of 9% and 39% for predicting no change", "least_change_taken_as_resolved": "26%"}, "mean bond length": {"bar": "missed, with an error in a change of 2.7% among films, against a bar of 2% and 22% for predicting no change", "least_change_taken_as_resolved": "4%"}, "mean coordination number": {"bar": "missed, with an error in a change of 13% (15% among films), against a bar of 10% and 69% for predicting no change", "least_change_taken_as_resolved": "17%"}}}, "atoms_in_the_cell": {"Al": 23, "La": 3, "O": 65, "Si": 13}, "density_g_per_cm3": 3.133, "youngs_modulus_gpa": 108.171, "mean_coordination": 4.513, "mean_bond_length_angstrom": 1.847, "formation_energy_ev_per_atom": -3.161, "static_dielectric_constant": 7.629, "refractive_index": 1.634, "tauc_gap_ev": 6.474, "bulk_modulus_gpa": 82.902, "shear_modulus_gpa": 42.171, "electronic_dielectric_constant": 2.636, "hse06_gap_between_levels_at_gamma_ev": 5.425, "failures": [], "structure_from_the_learned_potential": {"cubic_cell_side_angstrom": 10.919, "positions_angstrom": {"Al": [[8.28, 9.37, 9.961], [10.015, 5.919, 1.619], [6.846, 3.811, 10.412], [0.822, 0.955, 8.715], [8.252, 1.131, 9.146], [10.767, 10.861, 5.308], [7.102, 4.759, 5.619], [9.548, 0.279, 1.15], [1.447, 9.894, 0.162], [4.735, 6.969, 1.262], [4.861, 8.991, 3.755], [3.888, 8.414, 6.95], [10.636, 4.571, 6.311], [10.79, 2.45, 10.613], [1.846, 6.687, 0.432], [2.632, 1.621, 1.008], [3.281, 2.967, 8.466], [7.171, 9.723, 2.341], [3.645, 4.035, 0.246], [4.188, 6.489, 4.508], [1.929, 2.306, 5.985], [5.265, 1.47, 10.213], [10.519, 7.45, 8.909]], "La": [[1.417, 4.074, 3.293], [1.144, 7.802, 3.401], [5.336, 6.416, 8.897]], "O": [[6.922, 2.106, 9.951], [2.538, 4.179, 9.596], [9.751, 2.097, 1.112], [8.423, 0.071, 2.605], [5.179, 4.361, 10.302], [8.143, 2.553, 3.16], [4.433, 8.372, 0.272], [7.641, 4.735, 9.204], [2.146, 1.212, 2.692], [8.848, 4.365, 6.655], [1.412, 1.594, 10.489], [0.515, 8.114, 7.598], [7.482, 10.39, 8.666], [7.697, 3.89, 0.983], [0.74, 9.997, 3.943], [8.531, 7.434, 5.293], [5.166, 5.081, 5.08], [4.521, 8.062, 5.305], [1.732, 0.79, 5.207], [7.969, 5.218, 4.2], [0.16, 10.52, 1.104], [3.442, 5.892, 0.666], [8.531, 0.06, 10.7], [0.684, 3.382, 5.459], [1.717, 8.325, 0.917], [2.565, 9.508, 6.833], [0.27, 10.797, 7.136], [0.667, 4.755, 7.753], [6.863, 9.109, 3.983], [10.571, 5.772, 4.987], [8.974, 6.4, 0.372], [6.901, 5.799, 7.046], [5.092, 9.106, 8.061], [7.09, 9.088, 6.528], [8.029, 1.777, 7.466], [9.953, 4.315, 2.329], [3.067, 10.657, 0.664], [10.886, 4.126, 10.29], [6.325, 6.437, 0.845], [0.849, 6.022, 1.717], [7.832, 8.7, 1.119], [9.408, 6.382, 8.168], [9.271, 9.883, 5.165], [4.254, 2.26, 0.547], [2.549, 6.047, 4.141], [9.884, 8.743, 9.818], [3.286, 9.859, 3.74], [5.811, 0.475, 6.869], [9.675, 7.02, 2.981], [5.385, 9.9, 2.178], [6.197, 3.082, 5.947], [2.327, 3.453, 1.34], [5.565, 10.749, 10.703], [4.269, 1.676, 8.862], [1.409, 10.176, 9.229], [4.176, 4.064, 7.414], [4.661, 7.334, 2.972], [3.421, 2.954, 5.203], [3.687, 6.866, 7.657], [0.996, 6.418, 9.795], [10.043, 1.313, 4.459], [7.372, 0.971, 4.949], [10.101, 1.571, 9.222], [1.864, 2.109, 7.738], [7.282, 7.847, 9.779]], "Si": [[8.568, 1.184, 3.898], [1.017, 4.821, 9.29], [7.998, 8.939, 5.244], [1.217, 9.522, 7.672], [2.101, 0.043, 3.799], [4.557, 9.921, 0.676], [6.316, 10.008, 7.589], [8.267, 5.344, 7.879], [4.604, 3.762, 5.919], [9.157, 6.301, 4.352], [8.805, 3.27, 1.895], [6.903, 1.57, 6.386], [7.62, 7.246, 0.343]]}}, "structure_relaxed_by_dft": {"cubic_cell_side_angstrom": 10.898, "positions_angstrom": {"Al": [[8.268, 9.358, 9.938], [9.996, 5.898, 1.596], [6.833, 3.812, 10.381], [0.823, 0.961, 8.708], [8.24, 1.134, 9.134], [10.755, 10.841, 5.302], [7.077, 4.756, 5.596], [9.526, 0.274, 1.155], [1.448, 9.877, 0.166], [4.734, 6.947, 1.266], [4.862, 8.979, 3.76], [3.871, 8.404, 6.943], [10.617, 4.57, 6.286], [10.776, 2.451, 10.608], [1.847, 6.68, 0.437], [2.631, 1.617, 1.006], [3.275, 2.959, 8.451], [7.162, 9.692, 2.338], [3.64, 4.029, 0.242], [4.184, 6.481, 4.504], [1.921, 2.301, 5.98], [5.259, 1.46, 10.189], [10.503, 7.439, 8.903]], "La": [[1.41, 4.053, 3.285], [1.112, 7.768, 3.406], [5.306, 6.404, 8.88]], "O": [[6.907, 2.107, 9.924], [2.536, 4.177, 9.575], [9.729, 2.092, 1.118], [8.407, 0.061, 2.603], [5.167, 4.358, 10.275], [8.113, 2.545, 3.162], [4.427, 8.342, 0.265], [7.633, 4.726, 9.175], [2.149, 1.221, 2.691], [8.829, 4.372, 6.621], [1.417, 1.596, 10.465], [0.524, 8.098, 7.592], [7.476, 10.377, 8.647], [7.677, 3.878, 0.975], [0.749, 9.97, 3.934], [8.52, 7.406, 5.285], [5.156, 5.071, 5.069], [4.51, 8.048, 5.305], [1.72, 0.784, 5.204], [7.932, 5.205, 4.165], [0.173, 10.53, 1.101], [3.435, 5.878, 0.67], [8.505, 0.064, 10.689], [0.676, 3.37, 5.448], [1.715, 8.314, 0.929], [2.562, 9.511, 6.817], [0.262, 10.784, 7.134], [0.663, 4.756, 7.731], [6.854, 9.09, 3.982], [10.551, 5.755, 4.947], [8.97, 6.376, 0.339], [6.88, 5.803, 7.023], [5.076, 9.078, 8.057], [7.077, 9.068, 6.525], [8.023, 1.775, 7.453], [9.931, 4.307, 2.331], [3.067, 10.636, 0.665], [10.867, 4.126, 10.278], [6.319, 6.41, 0.839], [0.847, 6.005, 1.708], [7.829, 8.67, 1.123], [9.387, 6.391, 8.148], [9.266, 9.855, 5.158], [4.256, 2.253, 0.548], [2.55, 6.031, 4.124], [9.879, 8.742, 9.809], [3.308, 9.863, 3.749], [5.788, 0.473, 6.864], [9.633, 7.005, 2.948], [5.381, 9.872, 2.166], [6.183, 3.074, 5.938], [2.315, 3.445, 1.325], [5.564, 10.72, 10.667], [4.257, 1.661, 8.842], [1.419, 10.161, 9.22], [4.165, 4.055, 7.4], [4.67, 7.322, 2.974], [3.41, 2.94, 5.188], [3.637, 6.858, 7.652], [0.997, 6.414, 9.78], [10.023, 1.308, 4.451], [7.35, 0.953, 4.946], [10.08, 1.571, 9.218], [1.852, 2.111, 7.729], [7.268, 7.842, 9.757]], "Si": [[8.545, 1.174, 3.894], [1.016, 4.819, 9.267], [7.988, 8.915, 5.242], [1.217, 9.512, 7.666], [2.105, 0.044, 3.795], [4.556, 9.895, 0.667], [6.299, 9.986, 7.585], [8.249, 5.35, 7.853], [4.594, 3.75, 5.904], [9.127, 6.28, 4.323], [8.779, 3.261, 1.897], [6.888, 1.565, 6.38], [7.612, 7.222, 0.334]]}}, "run_times": ["melt and quench on the learned potential PET-MAD-S 1.6 (with VASP's single points, to correct its pressure), 6 runs (96 to 104 atoms): 5,811 to 6,595 s each on 4 vCPUs (AMD EPYC).", "r²SCAN+rVV10 relaxation in VASP, 6 runs (96 to 104 atoms): 240 to 811 s each on 16 vCPUs (AMD EPYC, Intel Xeon).", "r²SCAN response to a field in VASP, 4 runs (96 to 104 atoms): 890 to 1,945 s each on 16 vCPUs (AMD EPYC, Intel Xeon).", "r²SCAN+rVV10 force constants in VASP, 4 runs (96 to 104 atoms): 564 to 722 s each on 16 vCPUs (AMD EPYC).", "r²SCAN+rVV10 elastic constants in VASP, 6 runs (96 to 104 atoms): 744 to 1,269 s each on 16 vCPUs (AMD EPYC).", "HSE06 levels in VASP, 4 runs (96 to 104 atoms): 158 to 238 s each on 16 vCPUs (AMD EPYC).", "r²SCAN optical spectrum in VASP, 4 runs (96 to 104 atoms): 494 to 824 s each on 16 vCPUs (AMD EPYC, Intel Xeon)."]}